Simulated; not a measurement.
{"formula": "CaSc2TiO6", "space_group": "R3", "property": "surface energy and band edges", "of": {"face": "(1 0 -1 1)", "terminations": ["O, with Sc at 0.29 Å beneath it as cut", "O, with Ca at 0.38 Å beneath it as cut"]}, "method": {"name": "r²SCAN on a slab", "program": "dft"}, "notes": ["The cut breaks 11.2 Sc–O (2.11 to 2.21 Å), 7.5 Ca–O (2.24 to 2.49 Å) and 3.7 Ti–O (2.05 Å) bonds per nm², for the two new faces together.", "The slab's two sides differ, so its energy and stress are their means, and any pair of numbers is in the order of the terminations.", "The slab is bare and stoichiometric. A learned potential (PET-OMat) chose its cut.", "The remaining notes are on the crystal's structure and ground state.", "In a wide-gap oxide of Ti, V, Nb, Ta, Mo or W, the gap in r²SCAN is typically 0 to 15% below the measured edge of absorption, by our tests."], "caution": "Some of these results are doubtful; see the notes after them.", "values": {"mean_surface_energy_J_per_m2": null, "ionisation_energy_eV": null, "electron_affinity_eV": null}, "structure": {"cell": {"a": 5.356, "c": 14.302}, "sites": [["Ca", "3a", 0, 0, 0], ["Sc", "3a", 0, 0, 0.2195], ["Sc", "3a", 0, 0, 0.7236], ["Ti", "3a", 0, 0, 0.5177], ["O", "9b", 0.0182, 0.3345, 0.1246], ["O", "9b", 0.0786, 0.7088, 0.2828]], "relaxed_in": "r²SCAN", "starting_structure": "a calculated one from the Alexandria database", "slab": {"atoms": 50, "thickness_A": 22.1, "surface_cell": {"a": 5.36, "b": 5.68, "gamma": 118.1}}}, "ground_state": {"method": "r²SCAN", "program": "dft", "energy_above_hull_meV_per_atom": 74, "magnetic_order": "none"}, "notes_on_the_results": {"notes": ["As cut, the slab has an electric field inside, from a polar cut or from charge that passes between its sides, and it wasn't relaxed. Another termination of this face needn't have one. Such a field tilts a slab's levels, and makes its energy depend on its thickness. So its figures are unreliable, and none is given as a value."], "on_the_method": {"known_error": "None applies, since it gives no value."}}, "run_times": {"this_property": ["The learned potential PET-OMat, first guess at the structure, which DFT may not use (10 atoms): 16 s on 4 vCPUs (AMD EPYC).", "The learned potential PET-OMat, screening and relaxations of candidate slabs, 6 runs (at most 128 atoms): from 1.9 min (1 face) to 7.3 min (14 faces) on 16 vCPUs (AMD EPYC), summing to 20 min.", "r²SCAN single point, 19 runs: from 17 s (60 atoms, 12 k-points, cell with vacuum) to 4.9 min (80 atoms, 66 k-points, cell with vacuum) on 16 vCPUs, summing to 31 min.", "r²SCAN single point, 6 runs (10 atoms): from 13 s (108 k-points) to 29 s (112 k-points) on 4 vCPUs (Intel Xeon), summing to 1.9 min.", "r²SCAN relaxation in a fixed cell, 2 runs (9 k-points, cell with vacuum): 38 s (40 atoms, 6 steps) and 52 s (60 atoms, 7 steps) on 16 vCPUs (Intel Xeon).", "r²SCAN single point with band energies (60 atoms, 12 k-points, bands at 29 k-points, cell with vacuum): 2.3 min on 16 vCPUs (Intel Xeon).", "r²SCAN single point with band energies, 2 runs (10 atoms, bands at 1 k-point): 8 s (4×4×4 k-mesh) and 12 s (50 k-points) on 4 vCPUs (Intel Xeon).", "HSE06 single point with band energies (10 atoms, 50 k-points, bands at 3 k-points): 22 s on 16 vCPUs (Intel Xeon).", "HSE06 single point (40 atoms, 6 k-points, cell with vacuum): 71 s on 16 vCPUs (Intel Xeon).", "Together these used 15 vCPU-hours.", "These runs were for 7 cuts of its faces together."]}}